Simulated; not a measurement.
{"formula": "ZnNiSiO4", "space_group": "Cmcm", "property": "band gap", "method": {"name": "HSE06, without phonons or spin–orbit coupling", "program": "dft", "known_error": "In our tests on 44 magnetic insulators of 3d metals, HSE06 missed the measured gap, mostly an edge of absorption, by 0.7 eV on average, and was usually too wide."}, "notes": ["Whether the gap is direct is judged in the zone of the magnetic cell, which is twice as large as the crystal's primitive cell and folds its bands.", "Excitations within a partly filled d shell can absorb light far below this gap.", "The remaining notes are on the crystal's structure and ground state.", "r²SCAN+U can choose the wrong magnetic order, or give one to a crystal that really has none."], "structure": {"cell": {"a": 5.518, "b": 8.498, "c": 6.067}, "sites": [["Zn", "4c", 0, 0.332, 0.25], ["Ni", "4a", 0, 0, 0], ["Si", "4c", 0, 0.6486, 0.25], ["O", "8f", 0, 0.2391, 0.535], ["O", "8g", 0.2333, 0.5251, 0.25]], "relaxed_in": "r²SCAN+U (U = 2.4 eV on Ni)", "starting_structure": "a calculated one from the Alexandria database"}, "values": {"band_gap_eV": 4.53, "gap_type": "indirect", "least_direct_gap_eV": 4.86, "sizes_of_the_largest_moments_within_atomic_spheres_μB": {"Ni": 1.74}}, "ground_state": {"method": "r²SCAN+U", "program": "dft", "energy_above_hull_meV_per_atom": 35, "band_gap_eV": 3.4, "magnetic_order": "antiferromagnetic"}, "run_times": {"this_property": ["HSE06 single point with band energies (28 atoms, 24 k-points, bands at 3 k-points, spin-polarised): 50 s on 16 vCPUs (AMD EPYC)."]}}